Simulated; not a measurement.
{"formula": "Cu2SiTe2Se", "space_group": "Cmc2_1", "property": "large polarons", "method": {"name": "r²SCAN, by Fröhlich's model and Feynman's solution of it, from the band masses, the Born charges and the vibrations at Γ", "program": "dft", "known_error": "In our tests on six simple semiconductors and halides, the electrons' coupling lay within 20% of the value that follows from measurements in five (listed by Devreese, arXiv:cond-mat/0004497) and was half of it in CuCl (whose measured phonon we took from memory), and holes, edges of d or f bands and compounds of Pb, Bi or Po weren't tested."}, "notes": ["Spin–orbit coupling is left out. Where an edge is made of the levels of Te or Se, other than s levels, it can change that carrier's mass severalfold, and the other values change with the mass.", "Masses are in electron masses, at the polar phonons' energy from each band edge, and α is the Fröhlich coupling. The model leaves out short-range forces, which can trap a carrier whatever its α.", "Here k is in the reciprocal vectors of the cell that is given.", "The remaining notes are on the crystal's structure and ground state.", "r²SCAN puts Cu's and Ag's filled d levels too high, so such a compound's gap is typically 0.6 to 1.1 eV too narrow, and can close."], "caution": "Some of these results are doubtful; see the notes after them.", "values": {"electron_frohlich_coupling": 0.142, "electron_polaron_binding_meV": 4.6, "electron_polaron_mass_m_e": 0.47, "hole_frohlich_coupling": 0.161, "hole_polaron_binding_meV": 5.2, "hole_polaron_mass_m_e": 0.58, "mean_longitudinal_polar_phonon_meV": 32}, "structure": {"cell": {"a": 12.328, "b": 7.022, "c": 6.695}, "sites": [["Cu", "8b", 0.1559, 0.1746, 0], ["Si", "4a", 0, 0.3454, 0.4967], ["Te", "8b", 0.1651, 0.1727, 0.3803], ["Se", "4a", 0, 0.34, 0.8654]], "relaxed_in": "r²SCAN", "starting_structure": "a calculated one from the Alexandria database"}, "ground_state": {"method": "r²SCAN", "program": "dft", "energy_above_hull_meV_per_atom": 65, "magnetic_order": "none"}, "notes_on_the_results": {"notes": ["ε∞ is 12.60 and ε₀ is 14.4, and 1/ε∞ − 1/ε₀, as a mean over directions, is 0.00996. The longitudinal polar modes that screen most lie between 20 and 46 meV.", "Electrons, at a point near k = (0.01, 0.65, 0.23): the conductivity mass is 0.46, and α uses ⟨√m⟩² = 0.46. Summed over the polar modes, α is 0.14, and with a mean phonon of 32 meV the length √(ħ/2mω) is 16.0 Å. The polaron is bound by 4.6 meV, and its mass is 0.47. Another valley at Γ, 0.12 eV further from the gap, is left out.", "Holes, at a point near k = (1, 0.25, 0): the conductivity mass is 0.57, and α uses ⟨√m⟩² = 0.58. Summed over the polar modes, α is 0.16, and with a mean phonon of 32 meV the length √(ħ/2mω) is 14.3 Å. The polaron is bound by 5.2 meV, and its mass is 0.58. Another valley at Γ, 0.11 eV further from the gap, is left out.", "With so narrow a calculated gap, ε∞ and a light band's mass can be far off, and the polarons' values with them."]}, "run_times": {"this_property": ["r²SCAN DFPT Γ-point phonons, permittivity and Born charges with their ground state (12 atoms, 128 k-points, further k-points of its own for the field's response): 2.9 min on 16 vCPUs (AMD EPYC).", "r²SCAN single point with band energies, 2 runs (12 atoms, 96 k-points): 19 s (bands at 98 k-points) and 45 s (bands at 393 k-points) on 16 vCPUs (AMD EPYC).", "r²SCAN single point with band energies, 4 runs (12 atoms, 96 k-points): from 18 s (bands at 1 k-point) to 25 s (bands at 4 k-points) on 4 vCPUs (AMD EPYC), summing to 90 s.", "Together these used 69 vCPU-minutes."]}}